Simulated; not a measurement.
{"formula": "SrTaF7", "space_group": "P2_1/m", "property": "surface energy and band edges", "of": {"face": "(1 0 -1)", "termination": "F, with 2 F at 1.38 Å, F at 1.57 Å, Ta at 1.92 Å, Sr at 2.05 Å and 2 F at 2.77 Å beneath it as cut"}, "method": {"name": "r²SCAN on a slab, with HSE06 for the band edges that are marked so", "program": "dft", "known_error": "In our tests on ten faces, ionisation energies were on average 0.4 eV off in HSE06 and 0.8 in r²SCAN, and up to 1.1 and 1.7 too low (MgO), and seven faces' affinities 0.3 and 0.4 eV off on average, and up to 0.9 and 1.2; the surface energy is untested."}, "notes": ["The band edges are the crystal's own, and leave out the face's states in the gap.", "The cut isn't flat, but goes round some atoms.", "The cut breaks 13.9 Sr–F (2.57 to 2.62 Å) bonds per nm², for the two new faces together.", "The slab is bare and stoichiometric. A learned potential (PET-OMat) chose its cut and starting positions, from which r²SCAN relaxed it, with its middle held. A reconstruction may have been missed.", "The values leave out spin–orbit coupling.", "The remaining notes are on the crystal's structure and ground state.", "The gap of a halide in r²SCAN is typically 25 to 35% too narrow, by our tests."], "caution": "Some of these results are doubtful; see the notes after them.", "structure": {"cell": {"a": 4.875, "b": 7.218, "c": 6.718, "beta": 94.29}, "sites": [["Sr", "2e", 0.031, 0.25, 0.3169], ["Ta", "2e", 0.4644, 0.25, 0.7817], ["F", "2e", 0.1671, 0.25, 0.9542], ["F", "2e", 0.5837, 0.25, 0.5053], ["F", "2e", 0.649, 0.25, 0.0514], ["F", "4f", 0.1923, 0.0758, 0.6412], ["F", "4f", 0.3239, 0.5264, 0.2155]], "relaxed_in": "r²SCAN", "starting_structure": "a calculated one from the Materials Project", "slab": {"atoms": 90, "thickness_A": 20.4, "surface_cell": {"a": 7.22, "b": 8.0, "gamma": 90.0}}}, "values": {"surface_energy_J_per_m2": 0.39, "ionisation_energy_eV": 9.88, "electron_affinity_eV": 3.57, "ionisation_energy_hse06_eV": 11.06, "electron_affinity_hse06_eV": 3.17, "gap_at_face_eV": 5.75, "filled_surface_states_above_valence_top_eV": 0.55, "tensile_surface_stress_averaged_over_directions_N_per_m": 0.7, "outer_atoms_move_out_from_slab_middle_A": {"F": -0.01}}, "ground_state": {"method": "r²SCAN", "program": "dft", "energy_above_hull_meV_per_atom": 0, "magnetic_order": "none"}, "notes_on_the_results": {"notes": ["The gap is wider than any in our tests, so the band edges may be off by more than in those.", "Another cut of this face gives 0.37 J/m²."]}, "run_times": {"this_property": ["The learned potential PET-OMat, first guess at the structure, which DFT may not use (18 atoms): 15 s on 4 vCPUs (AMD EPYC).", "The learned potential PET-OMat, screening and relaxations of candidate slabs, 3 runs (at most 128 atoms): from 1.9 min (1 face) to 10 min (15 faces) on 16 vCPUs (AMD EPYC), summing to 15 min.", "r²SCAN relaxation in a fixed cell, 8 runs (cell with vacuum): from 21 s (36 atoms, 12 k-points, 7 steps) to 47 s (90 atoms, 9 k-points, 7 steps) on 16 vCPUs (AMD EPYC), summing to 4.1 min.", "r²SCAN single point, 8 runs (cell with vacuum): from 11 s (36 atoms, 15 k-points) to 29 s (90 atoms, 9 k-points) on 16 vCPUs (AMD EPYC), summing to 2.4 min.", "r²SCAN single point, 7 runs: from 12 s (18 atoms, 54 k-points) to 61 s (54 atoms, 4 k-points, cell with vacuum) on 4 vCPUs (AMD EPYC), summing to 3.6 min.", "r²SCAN single point with band energies, 4 runs (cell with vacuum): from 47 s (54 atoms, 15 k-points, bands at 22 k-points) to 62 s (90 atoms, 9 k-points, bands at 16 k-points) on 16 vCPUs (AMD EPYC), summing to 3.7 min.", "r²SCAN single point with band energies, 2 runs (18 atoms, bands at 1 k-point): 10 s (24 k-points) and 12 s (36 k-points) on 4 vCPUs (AMD EPYC).", "HSE06 single point with band energies (18 atoms, 24 k-points, bands at 2 k-points): 18 s on 16 vCPUs (AMD EPYC).", "HSE06 single point, 4 runs (cell with vacuum): from 3.2 min (36 atoms, 6 k-points) to 16 min (54 atoms, 4 k-points) on 16 vCPUs (AMD EPYC), summing to 38 min.", "Together these used 17 vCPU-hours.", "These runs were for 4 cuts of its faces together."]}}